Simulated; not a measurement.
{"defect": "one of the stack's own Si–Si bonds", "passivant": "O", "place": "0.2 Å into the amorphous SiO₂ from interface 2, Si(001) under SiO₂", "stack": "SiO₂ on Si(001)", "series": ["the passivants of one bond (at Si6–Si144, one of the stack's own Si–Si bonds) in a stack of SiO₂ on Si(001), by the passivant"], "model": "The clean cell has 258 atoms and is 12.2 × 12.2 Å in the plane. It repeats 18 Å of Si and 12 Å of amorphous SiO₂, with no vacuum. In the plane the Si has r²SCAN's lattice constant (a = 5.444 Å). The film is one small, fully bonded network of about 2.3 g/cm³, which stands in for the glass. The channel's atoms with one, two and three bonds to O number 2, 6 and 2 at interface 1, and 4, 5 and 2 at interface 2. The cell is one of 48 networks that were annealed by switching bonds under a model of springs, with six H atoms on chosen sorts of site. The learned potential PET-MAD relaxed the lowest, and r²SCAN chose among eight for a low energy, a clean gap, a small field in the channel and a usual density. The cell was aged until 47 anneals and pushes with PET-MAD proposed nothing that r²SCAN put 0.01 eV lower. r²SCAN then relaxed its atoms and its period. A real interface has many local structures, and this is only one.", "method": "Plane-wave PAW DFT in our DFT code, with waves that fade out about a cutoff of 510 eV and end at 561, the one k-point (¼, ¼, ¼) and 0.01 eV of Gaussian smearing. The meta-GGA r²SCAN and the screened hybrid HSE06 each relaxed all the atoms, at a fixed lattice. The learned potential PET-MAD, which knows no charge, relaxed 44 starts of the bare defect and 46 with the passivant, and proposed their forms. Rough neutral single points, and then the relaxed states' orbitals, suggested which charges could be stable with the Fermi level between about -1.6 and 2.7 eV on HSE06's scale below. No charge past ±4 was tried, nor past ±2 in a cell that differs from the clean one only by an O atom or an added H. r²SCAN relaxed the likeliest forms, and any that were built by rule, with the charge +2, +1 or 0 when bare and +2, +1, 0, −1 or −2 with the passivant. In each charge that the bare defect or the passivated one held, it also relaxed any new form among the lowest two that another learned potential found from those forms and 32 or more distortions. For the bare and the passivated defect that search had two rounds, whose starts and forms are counted together, repeats included. The second had more and other distortions, and handed up to twice as many forms to r²SCAN. HSE06 relaxed the lowest of them, and further starts. Each charge's lowest state was then solved again with a free spin and a search for lower electronic states. A charge counts only if it stays at the defect, and its periodic images are removed by this study's own solution of Komsa and Pasquarello's model for layered dielectrics. The single points are only of the charges that HSE06 holds. So small a cell can't show a shallow level. A layer's band edges are calculated apart, in the same functional on a k-mesh, and lined up by the potential at its inner atoms. They are the bulk material's, and lack a thin layer's confinement, though a monolayer's are those of the lone sheet. A crystal's have r²SCAN's shift from spin–orbit coupling, which nothing else has, and a glass's lie in the tails of its bands. No energy has vibrations or temperature.", "known_errors": "Against 10 measured activation energies of H₂'s reaction with dangling bonds and of the H's loss, with zero-point terms, HSE06 was 0.35 eV off on average (16% of their size). That missed our marks, but beat predicting no change between like cases. The others' mean misses were: HISS 0.36 eV (17%), r²SCAN 0.39 eV (18%). At the Si and Ge of a channel, its barriers counted from H₂ in the gas were on average 0.33 eV too low (21%), and its energies to free an H atom 0.48 eV too high (18%). Some of the measured barriers count from H₂ dissolved in the oxide, which could move that first error by 0.1 eV (6%) either way. Those are all in Si, SiGe, SiC or SiO₂, and no other material's, passivant's or step's energy was checked. r²SCAN's anharmonic X–H stretches were on average 2.6% from 12 measured ones, some of them on free surfaces. That failed our check, as it did no better between like cases than predicting no change. Against 10 measured levels of dangling bonds at Si and SiC under SiO₂, HSE06 was 0.58 eV off on average (28% of the gap). That failed our check, as it did no better between like cases than predicting no change. On Si its +1/0 levels were on average 0.31 eV too low (28%), and its 0/−1 levels 0.13 eV too high (12%). On SiC those of a C adatom over a second-layer C, which may not be the measured centre, were 2.01 eV too high (62%). Against 46 measured levels of main-group defects in bulk crystals, placed in the middle of such stacks' channels, HSE06 gave a value for 43, and was 0.13 eV off on average (7% of the gap). That missed our marks, but beat predicting no change between like cases. Against 24 measured levels of transition metals placed likewise, HSE06 was 0.18 eV off on average (13% of the gap). That passed our check. Against 9 measured levels in insulators, which are less surely assigned, HSE06 gave a value for 7, and was 0.54 eV off on average (8% of the insulator's calculated gap), mostly too low. That missed our marks, but beat predicting no change between like cases. Against 36 measured valence offsets at insulators, HSE06 was 0.73 eV off on average (36% of their size), mostly too low. That missed our marks, but beat predicting no change between like cases. HSE06's isotropic hyperfine couplings were a median of 22% from 9 measured ones. That missed our marks, but beat predicting no change between like cases. This stack's HSE06 barrier for holes from Si into amorphous SiO₂, as a mean over its interfaces, is 0.74 eV (17%) under the median of 4 laboratories' measurements. This stack's HSE06 barrier for electrons from the valence edge of Si into amorphous SiO₂, as a mean over its interfaces, is 0.49 eV (12%) under the median of 2 laboratories' measurements. A 4×4 k-mesh moved r²SCAN's formation energies of seven defects by up to 0.03 eV (about 1%) in a stack on Si that is 12 Å wide, and a Si vacancy's by 0.18 eV (about 5%) in one of 11 Å. The search for forms had one round unless the method says two, and it can miss a lower one, above all in a glass. After one round, a harder search put some charge over 0.1 eV lower in r²SCAN in 18 of 70 random defects, by 0.55 eV on average (19% of those formation energies) and up to 1.3. After two, a third round did so in 8 of 50 others, by 0.47 eV on average (23% of those formation energies) and up to 1.0. A state with fewer than two unpaired electrons had our DFT code's light search for lower electronic states, and its standard one lowered none of 180 such states. In 139 defects, VASP's r²SCAN levels on the same structures differed by 0.02 eV on average (0.8% of the first layer's HSE06 gap). In 73 cases drawn at random, a wider search from another seed found a passivated form over 0.1 eV lower in r²SCAN for 21, by up to 3.44 eV (74% of its binding energy). In 69 cases, VASP's r²SCAN binding energy on the same structures differed by 0.03 eV on average (0.5%).", "notes": ["Bare: Other charges were tried only in r²SCAN, which gave none that HSE06 took up. This cell can't show a shallow level.", "Bare: The defect may have further levels in its own layer's wider gap, since a charge whose orbital lies in the bands of Si can't be kept on it here.", "With the passivant: The defect may have further levels in its own layer's wider gap, since a charge whose orbital lies in the bands of Si can't be kept on it here.", "With the passivant: At a level outside the gap of Si, one of the two charges would in time give its carrier to those bands. It stays at the defect here, since this thin cell's gap is wider or its own atoms hold it."], "conventions": "Edges, levels and orbitals count from each functional's own valence edge of Si, where that layer comes nearest to the bare defect. A built-in field makes that edge vary with depth, which moves any energy that changes the charge. A binding energy is what it takes to remove the passivant, and a reaction energy is negative where passivation gives energy off. An energy at an edge or at mid-gap has the Fermi level there in Si, and each defect in its lowest held charge. Atoms keep their numbers in the clean stack, added ones follow those, and z runs across the layers. Each near atom is at its periodic image nearest the defect, so a bond may cross the cell's edge. An IAO charge is an atom's charge in our DFT code's intrinsic atomic orbitals.", "band_edges_eV": {"HSE06": {"Si": {"valence": 0.0, "conduction": 1.13}, "amorphous SiO₂": {"valence": -3.86, "conduction": 3.61}}, "HISS": {"Si": {"valence": 0.0, "conduction": 1.41}, "amorphous SiO₂": {"valence": -4.38, "conduction": 4.17}}, "TASK": {"Si": {"valence": 0.0, "conduction": 1.0}, "amorphous SiO₂": {"valence": -3.65, "conduction": 4.84}}, "r²SCAN": {"Si": {"valence": 0.0, "conduction": 0.76}, "amorphous SiO₂": {"valence": -3.27, "conduction": 3.1}}, "G₀W₀ from HSE06, in the bulk crystal, on HSE06's scale, with no like correction to the defect's levels": {"known_error": "G₀W₀'s edges aren't shown to be better than the hybrids'. It has no vertex terms or vibrations, its gap of Si is 1.41 eV, or 26% over the 1.12 measured at room temperature, and a start from r²SCAN made seven crystals' gaps 6 to 15% narrower.", "Si": {"valence": -0.55, "conduction": 0.86}}}, "binding_energy_eV": {"against a free O atom": {"with both in charge 0": {"HSE06": 6.76, "HISS": 6.9, "r²SCAN": 7.04}, "at the valence edge": {"HSE06": 6.76, "HISS": 6.9, "r²SCAN": 7.04}, "at mid-gap": {"HSE06": 6.76, "HISS": 6.9, "r²SCAN": 7.04}, "at the conduction edge": {"HSE06": 6.76, "HISS": 6.9, "r²SCAN": 7.04}}}, "reaction_energy_at_mid-gap_eV": {"exchanging atoms with O₂ molecules": {"HSE06": -4.05, "HISS": -4.37, "r²SCAN": -4.21}, "from H₂O, giving off H₂": {"HSE06": -1.43, "HISS": -1.61, "r²SCAN": -1.73}}, "effect on the gap of Si": {"bare, it is neutral across the gap; with the passivant, it is neutral across the gap": ["HSE06", "HISS", "TASK", "r²SCAN"]}, "lowest_held_charges_as_the_Fermi_level_rises_through_that_gap": {"bare": {"HSE06": ["0"], "HISS": ["0"], "TASK": ["0"], "r²SCAN": ["0"]}, "passivated": {"HSE06": ["0"], "HISS": ["0"], "TASK": ["0"], "r²SCAN": ["0"]}}, "charge_transition_levels_eV": {"bare": "No deep level was found.", "passivated": {"0/−2": {"HSE06": 2.72, "HISS": 3.2, "TASK": 2.73, "r²SCAN": 2.38}}}, "agreement_of_the_functionals": {"spread_of_the_binding_energy_at_mid-gap": "0.28 eV, or 4% of HSE06's binding energy", "all_give_the_reaction_with_the_elements_one_sign": true}, "bare_at_mid-gap_in_HSE06": [{"charge": "0", "net_spin_moment_mu_B": 0, "atoms": [{"atom": "Si6", "bonds_angstrom": {"O185": 1.68, "Si18": 2.343, "Si144": 2.349, "Si16": 2.352}, "bond_angles_degrees": [105.8, 108.5, 108.7, 109.1, 110.8, 113.8], "iao_charge": 0.47, "iao_charge_in_the_clean_stack": 0.47}, {"atom": "Si144", "bonds_angstrom": {"O209": 1.627, "O206": 1.64, "O184": 1.64, "Si6": 2.349}, "bond_angles_degrees": [104.1, 108.6, 109.2, 110.1, 110.3, 114.3], "iao_charge": 1.45, "iao_charge_in_the_clean_stack": 1.45}], "distances_across_the_defect_angstrom": {"Si6–Si144": 2.35}, "largest_move_of_a_host_atom_angstrom": {"within 5 Å": 0.0, "beyond": 0.01}, "included_correction_for_periodic_images_eV": 0.0}], "passivated_in_HSE06": [{"charge": "0", "net_spin_moment_mu_B": 0, "atoms": [{"atom": "O259", "bonds_angstrom": {"Si144": 1.588, "Si6": 1.603}, "bond_angles_degrees": [158.3], "iao_charge": -0.93}, {"atom": "Si6", "bonds_angstrom": {"O259": 1.603, "O185": 1.651, "Si18": 2.327, "Si16": 2.341}, "bond_angles_degrees": [95.2, 108.1, 112.3, 112.6, 113.4, 114.0], "iao_charge": 1.07, "iao_charge_in_the_clean_stack": 0.47}, {"atom": "Si144", "bonds_angstrom": {"O259": 1.588, "O209": 1.617, "O184": 1.619, "O206": 1.626}, "bond_angles_degrees": [102.4, 105.6, 109.8, 111.2, 112.0, 115.1], "iao_charge": 1.83, "iao_charge_in_the_clean_stack": 1.45}], "distances_across_the_defect_angstrom": {"Si6–Si144": 3.13}, "new_bonds_angstrom": {"Si6–O259": 1.6, "Si144–O259": 1.59}, "broken_bonds_angstrom": {"Si6–Si144": 3.13}, "largest_move_of_a_host_atom_angstrom": {"within 5 Å": 0.59, "beyond": 0.18}, "included_correction_for_periodic_images_eV": 0.0, "near_atoms_angstrom": {"O259": [0.04, -0.19, -0.01], "Si144": [1.02, 0.37, -1.13], "Si6": [-1.07, -0.18, 1.14], "O209": [0.33, 1.74, -1.66], "O206": [0.96, -0.79, -2.26], "O184": [2.49, 0.64, -0.49], "O185": [-2.5, -0.65, 0.48], "Si18": [-0.04, -1.81, 2.44], "Si16": [-1.22, 1.9, 2.21], "Si161": [-0.2, -1.7, -2.95], "O250": [-1.67, -1.03, -2.85], "Si10": [3.44, 1.0, 0.8], "Si9": [1.15, -3.42, 1.23], "Si170": [0.09, 2.54, -3.04], "O135": [2.01, 3.38, 0.7], "Si5": [-4.0, -1.16, 0.97], "O229": [-0.97, 1.75, -3.98], "O179": [1.57, 2.71, -3.65], "Si26": [-1.81, -2.48, 3.77], "Si25": [-3.07, 1.3, 3.54], "O218": [3.83, 1.35, -3.02]}}, {"charge": "−2", "net_spin_moment_mu_B": 0, "atoms": [{"atom": "O259", "bonds_angstrom": {"Si144": 1.582, "Si18": 1.733}, "bond_angles_degrees": [158.7], "iao_charge": -0.96}, {"atom": "Si6", "bonds_angstrom": {"O185": 1.697, "Si18": 2.321, "Si16": 2.349}, "bond_angles_degrees": [104.5, 113.8, 122.3], "iao_charge": 0.38, "iao_charge_in_the_clean_stack": 0.47}, {"atom": "Si144", "bonds_angstrom": {"O259": 1.582, "O184": 1.63, "O206": 1.643, "O209": 1.646}, "bond_angles_degrees": [101.8, 103.6, 108.3, 108.8, 117.3, 117.8], "iao_charge": 1.8, "iao_charge_in_the_clean_stack": 1.45}, {"atom": "Si18", "bonds_angstrom": {"O259": 1.733, "Si6": 2.321, "Si9": 2.332, "Si29": 2.372}, "bond_angles_degrees": [87.6, 91.1, 99.2, 99.7, 126.2, 140.6], "iao_charge": 0.34, "iao_charge_in_the_clean_stack": -0.12}, {"atom": "Si26", "bonds_angstrom": {"Si15": 2.345, "Si38": 2.354, "Si35": 2.359}, "bond_angles_degrees": [99.5, 105.0, 106.3], "iao_charge": -0.19, "iao_charge_in_the_clean_stack": 0.0}], "distances_across_the_defect_angstrom": {"Si6–Si144": 3.86}, "new_bonds_angstrom": {"Si18–O259": 1.73, "Si144–O259": 1.58}, "broken_bonds_angstrom": {"Si6–Si144": 3.86, "Si18–Si26": 2.65}, "largest_move_of_a_host_atom_angstrom": {"within 5 Å": 1.13, "beyond": 0.16}, "localised_orbitals": [{"eV": 0.84, "spin": "both", "filling": 1.0, "share_on_the_near_atoms": 0.63, "largest_shares": {"Si26": 0.22, "Si16": 0.08, "Si6": 0.08, "Si18": 0.08}}, {"eV": 1.38, "spin": "both", "filling": 1.0, "share_on_the_near_atoms": 0.58, "largest_shares": {"Si6": 0.22, "Si36": 0.06, "Si25": 0.06, "Si18": 0.05}}], "included_correction_for_periodic_images_eV": 0.09}], "higher_forms_with_the_passivant": {"charge 0": {"r²SCAN": [{"eV_higher": 0.94, "net_spin_moment_mu_B": 0, "new_bonds_angstrom": {"Si6–O259": 1.61, "Si16–O259": 1.63}, "broken_bonds_angstrom": {"Si6–Si16": 3.13}}, {"eV_higher": 1.19, "net_spin_moment_mu_B": 0, "new_bonds_angstrom": {"Si6–O259": 1.61, "Si18–O259": 1.62}, "broken_bonds_angstrom": {"Si6–Si18": 3.17}}]}}, "charges_tried_and_not_held_with_the_passivant": {"HSE06": {"−1": "an electron lay in the stack's own empty states, wholly or in part"}, "r²SCAN": {"+2": "a hole lay in the stack's own filled states, wholly or in part", "+1": "a hole lay in the stack's own filled states, wholly or in part", "−1": "an electron lay in the stack's own empty states, wholly or in part"}}, "run_times": ["r²SCAN relaxation in our DFT code, 6 runs (258 atoms): 66 to 665 s each on 16 vCPUs (AMD EPYC, Intel Xeon).", "search of the defect's forms with the learned potential PET-MAD, 4 runs (258 to 259 atoms): 274 to 624 s each on 16 vCPUs (Intel Xeon).", "r²SCAN single point with a search for lower states in our DFT code, 2 runs (258 atoms): 119 to 128 s each on 16 vCPUs (AMD EPYC).", "r²SCAN rough single points on the proposed forms in our DFT code, 4 runs (258 to 259 atoms): 19 to 344 s each on 16 vCPUs (AMD EPYC, Intel Xeon).", "relaxations with a learned potential, and not DFT, 6 runs (258 to 259 atoms): 5 to 17 s each on one shared H100.", "HSE06 relaxation in our DFT code, 4 runs (258 to 259 atoms): 15 to 37 s each on one H100.", "HSE06 single point with a search for lower states in our DFT code, 2 runs (258 atoms): 30 to 34 s each on one H200.", "HSE06 relaxation in our DFT code (258 atoms): 24 s on one H200.", "HISS single point with a search for lower states in our DFT code, 2 runs (258 atoms): 60 to 64 s each on one H200.", "TASK single point with a search for lower states in our DFT code, 2 runs (258 atoms): 103 to 136 s each on 16 vCPUs (AMD EPYC).", "r²SCAN relaxation in our DFT code, 13 runs (259 atoms): 11 to 20 s each on one H100.", "r²SCAN single point with a search for lower states in our DFT code, 2 runs (259 atoms): 11 to 19 s each on one H100.", "HSE06 single point with a search for lower states in our DFT code, 2 runs (259 atoms): 35 s each on one H100.", "HISS single point with a search for lower states in our DFT code, 2 runs (259 atoms): 49 to 50 s each on one H100.", "TASK single point with a search for lower states in our DFT code, 2 runs (259 atoms): 12 s each on one H100."]}